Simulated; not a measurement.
{"formula": "Mg6CrVO8", "space_group": "P4/mmm", "property": "orbital make-up of the electronic states", "method": {"name": "r²SCAN+U (U = 1 eV on Cr and 1 eV on V), with Löwdin's projections of the states", "program": "our DFT code", "known_error": "In our tests on eleven compounds of Cr to Ni, VASP's U, which acts on other orbitals than our DFT code's, gave the d states 1 to 9 points more of the valence edge, in one made the lowest empty state another band's, and moved the d states' centre up by up to 0.4 eV and the anion's p down by up to 0.6 in the five where those were compared, while another choice of orbitals often changes a share by 10 to 60% of itself."}, "notes": ["Our DFT code projects the states on free atoms' orbitals, made orthogonal by Löwdin's method, and our own script averages over energy, so counts and shares are approximate.", "A shell's centre is the mean energy of the middle 80% of its filled states, over all its element's atoms, and its marks are the means around their 10% and 90% points. Its count includes its share of the bonds, so a formally empty shell has one too.", "What a shell has below the lowest energy that is counted, as in the 2s bands of N, O and F, is left out, so its count can be short.", "Energies are from the Fermi level, and states are counted down to −12 eV. A shell may have gaps between its marks, so its centre is a mean and needn't be a level. Weight in a distant band can pull a mark far out, and the centre too.", "The U lowers the filled states of the shell that it acts on and raises the empty ones, so these figures depend on its size.", "Densities of states are of both spins, and are converged to about 5%, except beside narrow peaks and in dips. Those at the Fermi level are averaged over about 0.1 eV, so beside a steep edge they take in its tail.", "The rest of the states lies in shells that aren't named, such as most elements' outer s, or in no orbital, as between the atoms. Most metals' empty p shells aren't projected on, so their neighbours' counts and shares take in part of that weight.", "The remaining notes are on the crystal's structure and ground state.", "r²SCAN+U can choose the wrong magnetic order, or give one to a crystal that really has none."], "caution": "The crystal's structure or ground state is in some doubt; see the notes after the results.", "values": {"filled_shells": {"Cr 3d": {"electrons_per_atom": 4.5, "centre_eV": -3.4, "lower_mark_eV": -7.7, "upper_mark_eV": -0.7}, "V 3d": {"electrons_per_atom": 3.6, "centre_eV": -2.97, "lower_mark_eV": -7.7, "upper_mark_eV": -1.5}, "O 2p": {"electrons_per_atom": 5.4, "centre_eV": -6.81, "lower_mark_eV": -8.6, "upper_mark_eV": -5.5}}, "states_at_the_fermi_level_per_eV_per_atom": 0.066, "mean_states_per_eV_per_atom_in_ranges_from_the_fermi_level": {"−1.5 to 0 eV": 0.063, "−0.3 to 0 eV": 0.055, "0 to 0.3 eV": 0.08, "0 to 1.5 eV": 0.049}, "shares_at_the_fermi_level_percent": {"Cr 3d": 74, "O 2p": 18, "V 3d": 1, "the rest": 7}, "states_at_the_fermi_level_per_eV_per_atom_of_its_element": {"Cr 3d": 0.79, "V 3d": 0.007, "O 2p": 0.024}}, "structure": {"cell": {"a": 4.254, "c": 8.456}, "sites": [["Mg", "1a", 0, 0, 0], ["Mg", "1c", 0.5, 0.5, 0], ["Mg", "4i", 0, 0.5, 0.2488], ["Cr", "1b", 0, 0, 0.5], ["V", "1d", 0.5, 0.5, 0.5], ["O", "2e", 0, 0.5, 0.5], ["O", "2f", 0, 0.5, 0], ["O", "2g", 0, 0, 0.2459], ["O", "2h", 0.5, 0.5, 0.2454]], "relaxed_in": "r²SCAN+U (U = 1 eV on Cr and 1 eV on V)", "starting_structure": "a calculated one from the Materials Project"}, "ground_state": {"method": "r²SCAN+U", "program": "our DFT code", "energy_above_hull_meV_per_atom": 79, "magnetic_order": "ferrimagnetic", "kind_of_order_is_decided_in_this_method": false}, "notes_on_the_results": {"notes": ["Within 1.5 eV of the Fermi level the density of states, per eV and atom and averaged over about 0.1 eV, is highest (0.22) at the lower end of that range. Within 1.5 eV of the Fermi level it is lowest (0.025) at +0.95 eV.", "The remaining notes are on the crystal's structure and ground state.", "The lowest calculated mixture of competing phases rests on the fitted energy of Cr, with which that metal's compounds are usually off by 0.1 eV for each of its atoms, and seldom by over 0.3. Alloys and other metal-rich compounds of Cr are left out in r²SCAN+U, and one of them might lower the mixture.", "The magnetic order is undecided, since the lowest states are too close to rank with confidence.", "The Cr ions lie on a symmetry axis and, by a rough count from the net moment, may have their d level partly filled, and no run started from a Jahn–Teller distortion that alternates from ion to ion. So r²SCAN+U could have missed a gap that needs such a distortion, or an order of the orbitals or charges.", "The electrons with a U may settle in several states, and this is the lowest that a search found in this cell.", "The crystal comes out as a metal with its U, which suits insulators: a U favours moments, and an order of charges or orbitals that would open a gap can be missed."]}, "run_times": {"this_property": ["Our DFT code, r²SCAN+U single point with density of states (16 atoms, 320 k-points, 2,048-point k-mesh for the density of states, spin-polarised): 41 s on 16 vCPUs (AMD EPYC)."]}}